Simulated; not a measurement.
{"formula": "FePO4", "space_group": "P2_1/c", "property": "lattice thermal conductivity", "of": {"temperature_K": 300}, "method": {"name": "the phonons' Boltzmann equation with three-phonon, four-phonon and isotope scattering but none by spins, and wave-like tunnelling between branches, on forces from r²SCAN+U", "program": "The DFT code, phono3py 4.13 and FourPhonon 1.3, with our own scripts for the force constants", "known_error": "In our test of r²SCAN near 300 K on 44 crystals that are bonded in three dimensions, it lay typically 13% above single crystals' measured values and 50% above polycrystals', and one in ten was off by a factor of 2. None of those was a metal or a magnet, or held hydrogen."}, "notes": ["The conductivity is a mean over directions, for the perfect lattice as it is at 0 K, whether or not that survives to this temperature.", "The force constants were fitted to the forces in 36 randomly displaced supercells, with Born charges found by perturbation theory with PBEsol+U, on the crystal as relaxed in that, with a U of 3.5 eV on Fe.", "The forces are those of the antiferromagnetic state that was calculated, at 0 K. Heat that the spins carry is left out, and so is their scattering of phonons. That scattering would lower the lattice's part, above all where the spins are disordered. In our test at 300 K, MnF₂, MnO and MnTe, and NiO and Fe₂O₃ with a U, came out at 0.7 to 1.4 times their measured conductivities, but Cr₂O₃ at 3.4 times.", "The strongest bonds set the cubic forces' share, which says little of a loosely held atom.", "The carriers' medians are weighted by the heat that each mode carries, and that of the free path needn't be the product of the other two. These medians follow whichever modes still carry the heat, so more scattering can raise them.", "Branches are counted from the lowest at each wavevector.", "The phonons' mesh has 315 wavevectors, and a listed mode's share of the heat is that of all its equivalent wavevectors together. The modes nearest Γ also stand for the longer waves that the mesh misses, so their shares, and those of the lowest frequencies, depend on the mesh. The four-phonon rates are sampled at random, so the lifetime and share of a mode that is scattered mostly that way can be far off.", "Tunnelling between branches is in the conductivity, and is left out of the shares of the heat and of the medians.", "The grains' walls are taken to scatter every phonon. The values by axis within one grain have the bulk crystal's tunnelling.", "An element's sites are numbered in the order in which the structure lists them.", "The heat capacity and the diffusivity too are the vibrations' alone.", "Wavevectors q are in the reciprocal axes of the conventional cell.", "The remaining notes are on the crystal's structure and ground state.", "A real form can lie above another if it is made at high pressure or temperature. DFT can also misrank two forms, as r²SCAN puts rutile above anatase, and hcp Co above bcc.", "In our tests on oxides, the gap in r²SCAN with a U missed measured ones by 0.5 eV on average, and was about as often too wide as too narrow.", "r²SCAN+U can choose the wrong magnetic order, or give one to a crystal that really has none."], "caution": "The crystal's structure or ground state is in some doubt; see the notes after the results.", "values": {"conductivity_W_per_m_K": 2.4, "conductivity_by_axis_W_per_m_K": {"a": 2.4, "b": 2.4, "c": 2.8}, "principal_conductivities_W_per_m_K": [1.9, 2.4, 2.9], "isotopically_pure_conductivity_W_per_m_K": 2.4, "conductivity_in_100_nm_grains_W_per_m_K": 1.8, "conductivity_by_axis_within_one_100_nm_grain_W_per_m_K": {"a": 1.8, "b": 1.8, "c": 2.1}, "frequency_below_which_heat_is_carried_in_100_nm_grains_cm-1": {"50%": 59, "90%": 215}, "percent_of_heat_by_the_lowest_three_branches_in_100_nm_grains": 69, "lattice_thermal_diffusivity_mm2_per_s": 1.2, "isochoric_heat_capacity_MJ_per_m3_K": 1.97, "heat_carriers": {"median_free_path_nm": 30, "median_speed_km_per_s": 3.0, "median_lifetime_ps": 8.5, "percent_of_heat_capacity_that_carries_half_the_heat": 0.47}, "frequency_below_which_heat_is_carried_cm-1": {"50%": 51, "90%": 177}, "percent_of_heat_by_frequency_cm-1": {"0 to 50": 50, "50 to 100": 31, "100 to 150": 6, "150 to 200": 6, "200 to 250": 2, "250 to 300": 1, "over 300": 5}, "percent_of_heat_by_branch": {"1": 29, "2": 28, "3": 22, "4": 2, "5": 1, "6": 1, "7 to 72": 18}, "modes_that_carry_the_most_heat": [{"branch": 3, "at": "q = (0, 0, 1/5)", "equivalent_wavevectors": 2, "frequency_cm-1": 54, "speed_km_per_s": 6.6, "lifetime_ps": 11, "percent_of_heat": 3.7}, {"branch": 2, "at": "q = (1/9, 0, 0)", "equivalent_wavevectors": 2, "frequency_cm-1": 25, "speed_km_per_s": 3.1, "lifetime_ps": 50, "percent_of_heat": 3.6}, {"branch": 1, "at": "q = (0, 1/7, 0)", "equivalent_wavevectors": 2, "frequency_cm-1": 20, "speed_km_per_s": 3.0, "lifetime_ps": 58, "percent_of_heat": 3.3}, {"branch": 1, "at": "q = (1/9, 0, −1/5)", "equivalent_wavevectors": 2, "frequency_cm-1": 23, "speed_km_per_s": 2.8, "lifetime_ps": 52, "percent_of_heat": 3.1}, {"branch": 2, "at": "q = (1/9, 1/7, −1/5)", "equivalent_wavevectors": 4, "frequency_cm-1": 35, "speed_km_per_s": 3.4, "lifetime_ps": 22, "percent_of_heat": 3.0}, {"branch": 3, "at": "q = (1/9, 0, 0)", "equivalent_wavevectors": 2, "frequency_cm-1": 35, "speed_km_per_s": 5.0, "lifetime_ps": 15, "percent_of_heat": 2.7}, {"branch": 2, "at": "q = (1/9, 1/7, 0)", "equivalent_wavevectors": 4, "frequency_cm-1": 35, "speed_km_per_s": 3.8, "lifetime_ps": 14, "percent_of_heat": 2.5}, {"branch": 1, "at": "q = (1/9, 0, 0)", "equivalent_wavevectors": 2, "frequency_cm-1": 23, "speed_km_per_s": 2.8, "lifetime_ps": 42, "percent_of_heat": 2.4}], "heat_capacity_weighted_anharmonic_linewidth_percent_of_frequency": 3.7, "cubic_forces_at_classical_thermal_displacements_percent_of_harmonic": 14, "four_phonon_percent_of_heat_carrying_phonons_scattering": 25, "tunnelling_percent_of_conductivity": 16}, "structure": {"cell": {"a": 5.546, "b": 7.476, "c": 9.274, "beta": 120.07}, "sites": [["Fe", "4e", 0.1715, 0.1919, 0.0603], ["P", "4e", 0.1852, 0.5435, 0.2715], ["O", "4e", 0.0138, 0.1395, 0.3891], ["O", "4e", 0.0462, 0.5253, 0.3829], ["O", "4e", 0.2455, 0.145, 0.737], ["O", "4e", 0.4527, 0.6505, 0.3716]], "relaxed_in": "r²SCAN+U (U = 2.5 eV on Fe)", "starting_structure": "a measured one from the Crystallography Open Database"}, "ground_state": {"method": "r²SCAN+U", "program": "dft", "energy_above_hull_meV_per_atom": 11, "magnetic_order": "antiferromagnetic"}, "notes_on_the_results": {"notes": ["The direction of the lowest principal value lies 16° from the normal to b and c.", "The conductivity would be 38% higher without four-phonon scattering, and unchanged in the relaxation-time approximation.", "Our own correction for the longest sound waves, which phono3py's mesh samples poorly, gives 17% of the conductivity.", "Tunnelling isn't calculated again for the mean values without four-phonon scattering, with one isotope of each element and in grains, but is held at 0.37 W/(m K).", "By the fitted force constants, the lowest optical mode at Γ is 89 cm⁻¹, with 67% of its kinetic energy on O (38% on O1 and 22% on O4), 17% on P and 16% on Fe; and the lowest mode of the waves that double the cell, at q = (1/2, 0, 0), is 50 cm⁻¹, with 56% of its kinetic energy on O (24% on O1 and 18% on O2), 33% on Fe and 11% on P.", "A separate calculation of its harmonic spectrum, by frozen waves, found no imaginary mode at its own wavevectors.", "The remaining notes are on the crystal's structure and ground state.", "The crystal lies 11 meV per atom above another structure of this formula, one from the Materials Project in space group P-1."]}, "run_times": {"this_property": ["Drawing of randomly displaced supercells: 5 s on 4 vCPUs (AMD EPYC).", "r²SCAN+U single point, 40 runs (spin-polarised): from 33 s (144 atoms, 2 k-points) to 3.4 min (240 atoms, 4 k-points) on 16 vCPUs (AMD EPYC), summing to 44 min.", "PBEsol+U single point, 2 runs (48 atoms, spin-polarised): 16 s (18 k-points) and 45 s (64 k-points) on 16 vCPUs (AMD EPYC).", "PBEsol+U relaxation (48 atoms, 18 k-points, spin-polarised, 6 steps): 24 s on 16 vCPUs (AMD EPYC).", "PBEsol+U single point with band energies, 2 runs (48 atoms, 64 k-points, spin-polarised): 68 s (bands at 35 k-points) and 82 s (bands at 70 k-points) on 16 vCPUs (AMD EPYC).", "PBEsol+U DFPT permittivity and Born charges with their ground state (48 atoms, 24 k-points, 32-point k-mesh for the field's response in a reduced basis, spin-polarised): 11 min on 32 vCPUs (AMD EPYC).", "phono3py and FourPhonon, phonon Boltzmann transport with three-phonon scattering and randomly sampled four-phonon processes, after a fit of force constants to given forces (24 atoms, 315 three-phonon q-points): 12 min on 16 vCPUs (AMD EPYC).", "Together these used 22 vCPU-hours."]}}